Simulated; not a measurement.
{"formula": "K2TlCrCl8", "space_group": "P2/m", "property": "relaxed structure and formation energy", "method": {"name": "r²SCAN+U+rVV10 (U = 1 eV on Cr)", "program": "dft", "known_error": "On oxides and halides with a U in our tests, it missed measured formation enthalpies by 0.03 eV per atom and volumes by 2% on average. Its competing phases and elements may have used any of our builds. Put on one zero, their energies agreed within 0.13 meV per atom in nine of ten, but about one magnetic run in fifty ended in another state."}, "notes": ["A learned potential took the relaxation's first steps, and DFT finished it. No distortion of lower symmetry was looked for, except any that an order of spins or orbitals brings, so the crystal may be unstable against one.", "The values with spin–orbit coupling rest on a further run, with no atom moved and the spins started along c. All the others leave it out.", "The hull is built from a list of measured and predicted phases of these elements, in the same method. Most of those were relaxed by a learned potential and then loosely by DFT, which in a few left the potential's cell as it was.", "The energies of the metals with a U, and of O₂, F₂ and Cl₂, each have a shift that is fitted to measured formation enthalpies.", "A label such as Cl1 counts that element's sites, in the structure's order.", "The formation energy is relative to bcc K, hcp Tl, Cr's fitted energy and Cl₂'s fitted energy.", "Our list of phases has no other structure of this formula, so none was compared.", "In our tests on five chlorides and bromides, the gap in r²SCAN with a U was up to 1.5 eV too narrow.", "r²SCAN+U+rVV10 can choose the wrong magnetic order, or give one to a crystal that really has none."], "caution": "Some of these results are doubtful; see the notes after them.", "structure": {"cell": {"a": 6.168, "b": 7.733, "c": 6.938, "beta": 90.97}, "sites": [["K", "2i", 0, 0.2639, 0], ["Tl", "1g", 0.5, 0, 0.5], ["Cr", "1h", 0.5, 0.5, 0.5], ["Cl", "2m", 0.2999, 0, 0.189], ["Cl", "2n", 0.3139, 0.5, 0.2069], ["Cl", "4o", 0.2655, 0.2773, 0.6167]], "relaxed_in": "r²SCAN+U+rVV10 (U = 1 eV on Cr)", "before_relaxation": {"source": "a calculated one from the Alexandria database", "space_group": "P2/m", "cell": {"a": 6.51, "b": 7.945, "c": 6.95, "beta": 93.3}, "sites": [["K", "2i", 0, 0.2648, 0], ["Tl", "1g", 0.5, 0, 0.5], ["Cr", "1h", 0.5, 0.5, 0.5], ["Cl", "2m", 0.2976, 0, 0.1826], ["Cl", "2n", 0.3134, 0.5, 0.2044], ["Cl", "4o", 0.2826, 0.2814, 0.6133]]}}, "values": {"formation_energy_eV_per_atom": -1.459, "energy_above_hull_meV_per_atom": 78, "band_gap_eV": 1.61, "gap_is_direct": false, "least_direct_gap_eV": 1.98, "density_g_per_cm3": 3.1, "volume_Å3_per_atom": 27.57, "magnetic_order": "ferromagnetic", "kind_of_order_is_decided_in_this_method": false, "net_moment_μB_per_formula_unit": 3.0, "formation_energy_with_spin_orbit_eV_per_atom": -1.452, "band_gap_with_spin_orbit_eV": 1.63, "dimensions_of_bonding": 3, "is_polar": false, "nearest_neighbours_Å": {"Cr–Cl": 2.32, "Tl–Cl": 2.47, "K–Cl": 3.01}, "neighbours": {"K": "6 Cl (2 at 3.01, 2 at 3.04 and 2 at 3.15 Å) [KCl₆ octahedron, angles 80 to 105°]", "Tl": "6 Cl (2 at 2.47 and 4 at 2.72 Å)", "Cr": "6 Cl (2 at 2.32 and 4 at 2.40 Å) [CrCl₆ octahedron]", "Cl1": "1 Tl at 2.47 Å and 2 K at 3.04 Å", "Cl2": "1 Cr at 2.32 Å and 2 K at 3.01 Å", "Cl3": "1 Cr at 2.40 Å, 1 Tl at 2.72 Å (Cr–Cl–Tl 98°) and 1 K at 3.15 Å"}, "shortest_distances_of_other_pairs_Å": {"K–K": 3.65, "Tl–Cr": 3.87}, "lowest_mixture_of_other_formulas": [{"formula": "K3TlCl6", "space_group": "P2_1/c", "share_of_atoms": 0.417, "formation_energy_eV_per_atom": -1.738, "structure_is_by_analogy": true}, {"formula": "CrCl3", "space_group": "R-3", "share_of_atoms": 0.333, "formation_energy_eV_per_atom": -1.428, "structure_is_from": "the Materials Project"}, {"formula": "KTlCl4", "space_group": "I4_1/a", "share_of_atoms": 0.25, "formation_energy_eV_per_atom": -1.349, "structure_is_from": "the Materials Project"}], "energy_above_that_mixture_meV_per_atom": 78}, "notes_on_the_results": {"notes": ["Another state ties with parallel spins, which are shown by convention.", "The lowest orders that were compared lie within 1 meV per magnetic atom of each other, so in this method the crystal would order only below about 10 K, if at all, unless other pairs of spins couple more strongly.", "Through its 6 Cl, Tl shares edges with 2 Cr. Through its 6 Cl, Cr shares edges with 2 Tl. That count leaves out K.", "The magnetic order is undecided, since the lowest states are too close to rank with confidence.", "The gap depends on the order: in r²SCAN+U+rVV10 and on the same k-points, another state, with opposed spins and no net moment, has a gap that is 0.17 eV wider.", "Occupations of the d shells' natural orbitals, out of 1 for each spin, with U = 1 eV on Cr: Cr, majority 0.98 × 3, 0.39, 0.34 and minority 0.27, 0.23, 0.09 × 2, 0.06.", "The band gap runs from the top of the valence bands at the zone-boundary point k = (0, 0, 0.5) in the majority spin to the bottom of the conduction bands at Γ in the other. The least direct gap within one spin lies at a point near k = (0.37, 0, −0.42). Here k is in the reciprocal axes of the conventional cell."]}, "run_times": {"relaxation_and_ground_state": ["The learned potential PET-OMat, first guess at the structure, which DFT may not use (12 atoms): 12 s on 4 vCPUs (AMD EPYC).", "r²SCAN+U+rVV10 single point, 6 runs (12 atoms): from 17 s (36 k-points, light settings) to 32 s (36 k-points, spin-polarised) on 4 vCPUs (Intel Xeon), summing to 2.3 min.", "r²SCAN+U+rVV10 single point, 10 runs (spin-polarised): from 8 s (24 atoms, 18 k-points, light settings) to 32 s (12 atoms, 120 k-points) on 16 vCPUs (Intel Xeon), summing to 2.6 min.", "r²SCAN+U+rVV10 relaxation (12 atoms, 36 k-points, spin-polarised, 7 steps): 23 s on 16 vCPUs (Intel Xeon).", "r²SCAN+U+rVV10 single point with band energies, 4 runs (12 atoms, spin-polarised): from 13 s (24 k-points, bands at 19 k-points) to 29 s (120 k-points, bands at 47 k-points) on 16 vCPUs (Intel Xeon), summing to 90 s.", "r²SCAN+U+rVV10+SOC single point with band energies (12 atoms, 24 k-points, bands at 19 k-points): 21 s on 16 vCPUs (Intel Xeon).", "Together these used 87 vCPU-minutes."]}}